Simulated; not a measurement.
{"formula": "Mg2CoI6", "space_group": "P-31m", "property": "band gap", "method": {"name": "HSE06, without phonons or spin–orbit coupling, but for the values that name the coupling", "program": "dft", "known_error": "In our tests on 44 magnetic insulators of 3d metals, HSE06 missed the measured gap, mostly an edge of absorption, by 0.7 eV on average, and was usually too wide."}, "notes": ["Whether the gap is direct is judged in the zone of the magnetic cell, which is twice as large as the crystal's primitive cell and folds its bands.", "Excitations within a partly filled d shell can absorb light far below this gap.", "That is with the moments along c, and is only an estimate, since a magnet's band edges may be other states in the two methods.", "The remaining notes are on the crystal's structure and ground state.", "r²SCAN+U+rVV10 can choose the wrong magnetic order, or give one to a crystal that really has none."], "caution": "The crystal's structure or ground state is in some doubt; see the notes after the results.", "values": {"band_gap_eV": 2.93, "gap_type": "direct", "least_direct_gap_eV": 2.93, "band_gap_with_spin_orbit_eV": 2.62, "sizes_of_the_largest_moments_within_atomic_spheres_μB": {"Co": 2.66}}, "structure": {"cell": {"a": 7.131, "c": 6.816}, "sites": [["Mg", "2c", "1/3", "2/3", 0], ["Co", "1a", 0, 0, 0], ["I", "6k", 0.3254, 0, 0.2397]], "relaxed_in": "r²SCAN+U+rVV10 (U = 2.3 eV on Co)", "starting_structure": "a calculated one from the Alexandria database"}, "ground_state": {"method": "r²SCAN+U+rVV10", "program": "dft", "energy_above_hull_meV_per_atom": 5, "band_gap_eV": 2.23, "band_gap_with_spin_orbit_eV": 1.92, "magnetic_order": "antiferromagnetic"}, "notes_on_the_results": {"notes": ["The gap with spin–orbit coupling is HSE06's, less the 0.31 eV that the coupling takes from the gap in r²SCAN+U+rVV10 on this structure.", "The remaining notes are on the crystal's structure and ground state.", "The ground state's band edges weren't searched for again with spin–orbit coupling, so its gap with that may be too wide."]}, "run_times": {"this_property": ["HSE06 single point with band energies (18 atoms, 18 k-points, bands at 2 k-points, spin-polarised): 56 s on 32 vCPUs (Intel Xeon)."]}}